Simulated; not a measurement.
{"title": "On bare β-Ga₂O₃(010), one Ga atom takes 3 CF₃COO", "sort": "removal by an acid", "process": "A model of a step in thermal atomic layer etching. Materials and reagents are varied systematically, so this pair needn't be a known or workable etch.", "surface": "bare β-Ga₂O₃(010). The reacting atom is one of the top Ga atoms, chosen for its low coordination. It starts with 3 O as neighbours.", "notation": "Each energy is that of its equation's right side less the left, so it's negative where energy is released. What isn't in square brackets is a gas.", "series": [{"series": "On oxides, a metal atom takes 3 CF₃COO", "what_changes": "the surface", "here": "bare β-Ga₂O₃(010)"}, {"series": "On bare β-Ga₂O₃(010), one Ga atom takes 3 of an anionic ligand", "what_changes": "the ligand", "here": "CF₃COO"}, {"series": "On bare β-Ga₂O₃(010), one Ga atom takes one CF₃COO after another", "what_changes": "their number", "here": 3}, {"series": "On oxides, a metal atom takes as many CF₃COO as its valence", "what_changes": "the surface", "here": "bare β-Ga₂O₃(010)"}], "method": {"slab": "The slab was cut from the bulk crystal, with 6 planes, of which the lowest 2 are held. Its back is bare and relaxed. For this record DFT relaxed all but the 40 held atoms of the slab's 120 (Ga₄₈O₇₂), in a periodic cell of 11.59 by 12.21 Å at 104° (1.37 nm²) that is 27.5 Å high.", "dft": "Plane-wave PAW DFT in our DFT code, with a cutoff of 570 eV (around which the plane waves fade out), the Γ point alone, Gaussian smearing of 0.02 eV and a dipole correction. Each gas is one molecule in a box, at the same cutoff. Structures were converged on r²SCAN+rVV10's own forces, to 0.03 eV/Å unless a doubt says otherwise, by our optimiser, in which a learned potential only chooses the next point. Each energy is then a single point with a search for lower electronic states, magnetic ones included. The values in HSE06-D3(BJ), rev-vdW-DF2, RPBE and ωB97M-V are such single points on r²SCAN+rVV10's structures, and not those methods' own minima or saddles. RPBE has no dispersion term, so can put a state that dispersion binds, as it does a large adsorbed molecule, far too high.", "search": "Each changed surface was searched with the potential PET-MAD-S 1.6, learned from r²SCAN without spin, with D3(BJ) added, in 576 to 960 relaxations from random starts, short hot dynamics, ligands placed anew, hops of anions and hops of protons. Only forms in which every ligand is whole and bonded to the reacting atom, and no other metal atom has moved by over 1.6 Å, were counted. Those counts include a deeper search, from new starts and with more moves of anions, for the surface with 2 CF₃COO on its Ga atom and 2 H on its O atoms, the surface with 3 CF₃COO on its Ga atom and 3 H on its O atoms and the surface without its Ga atom and with 3 H in its place. The vacancy was also searched without the limit on moves, which gained 0.1 eV at most. Molecules' shapes and spins were searched with the learned potential OrbMol-v2. DFT relaxed the lowest one or few of each, and its own lowest is given. A lower form may exist.", "crystal": "The bulk crystal is Ga₂O₃ in the space group C2/m, relaxed in r²SCAN+rVV10, with a 7×7×4 mesh of k-points."}, "known_errors": ["This sort missed our check against whether acetylacetone etches oxide powders continuously, a little or not at all, which tests only an order. Over 9 cases, the energy of an atom's whole removal from one flat face in r²SCAN+rVV10 put 7 of 20 like pairs (35%) in the measured order, where the mark was 75% and chance gives 50%. So these energies alone don't tell which oxides an acid etches. No other acid was tested. Split afterwards, 4 of 6 pairs of one valence were right, but only 3 of the other 14. The likely reason is that these energies lack the entropy of the gas that is used up, and so favour a metal that takes more ligands.", "A search with twice the effort and another seed led DFT to a form of one of the changed surfaces over 0.1 eV lower in 11 of 46 repeated cases (by up to 1.33 eV). Those repeats were made without any deeper search. On halides, slabs with 1.5 to 2.1 times the atoms changed 12 cases' energies by 0.076 eV on average (2.1% of their mean size), and by at most 0.22. VASP, on the same structures and where it found the same total moments, changed 26 cases' energies by 0.035 eV on average (1.3% of their mean size), and by at most 0.18. A finer k-mesh changed 24 cases' energies by 0.007 eV on average (0.2% of their mean size), and by at most 0.08.", "With two or more ligands on the atom, one search alone can miss a far lower form. ", "Molecules and crystals passed our check of the changes between like cases, against measured or tabulated enthalpies, which include the vibrations that these energies lack. r²SCAN+rVV10's mean errors, with their shares of the enthalpies' mean size, were 0.17 eV (5%) for 19 sublimations of halides, 0.10 eV (9%) for 13 gaseous dimers and adducts, 0.31 eV (33%) for 9 gas reactions that each exchange two to four F for Cl (half of it from InF₃ alone) and 0.33 eV (35%) for 4 reactions that form gaseous acetylacetonates. In the first two groups its values mostly lie above the enthalpies. On r²SCAN+rVV10's structures the four shares were 4, 8, 50 and 52% in HSE06-D3(BJ); 11, 10, 39 and 46% in rev-vdW-DF2; 43, 42, 41 and 53% in RPBE; 4, 5, 35 and 24% in ωB97M-V.", "Energies are electronic ones, extrapolated to no smearing, with no zero-point, thermal or entropy terms and no spin–orbit coupling. They hold for this slab and coverage, and the slab's size wasn't varied for this case.", "These are differences between minima. No barrier was calculated, nor any decomposition of the ligands, and each gas is the one written molecule, though some would condense or form larger ones."], "doubts": ["Some of these results are doubtful; see the notes after them."], "values": [{"quantity": "energy to take up the last ligand from its acid", "definition": "[the surface with 2 CF₃COO on its Ga atom and 2 H on its O atoms] + CF₃COOH → [the surface with 3 CF₃COO on its Ga atom and 3 H on its O atoms]", "eV": {"r²SCAN+rVV10": -2.1, "HSE06-D3(BJ)": -1.91, "rev-vdW-DF2": -1.78, "RPBE": -1.12, "ωB97M-V": -2.0}, "agreement": "The 4 methods with dispersion agree on the sign, and span 0.32 eV, or 15% of r²SCAN+rVV10's value. RPBE, without dispersion, has the same sign as r²SCAN+rVV10."}, {"quantity": "energy for the atom to leave with its ligands", "definition": "[the surface with 3 CF₃COO on its Ga atom and 3 H on its O atoms] → [the surface without its Ga atom and with 3 H in its place] + Ga(CF₃COO)₃", "eV": {"r²SCAN+rVV10": 5.42, "HSE06-D3(BJ)": 5.22, "rev-vdW-DF2": 4.45, "RPBE": 2.07, "ωB97M-V": 5.46}, "agreement": "The 4 methods with dispersion agree on the sign, and span 1.01 eV, or 19% of r²SCAN+rVV10's value. RPBE, without dispersion, has the same sign as r²SCAN+rVV10."}, {"quantity": "energy of the whole removal from this site", "definition": "[the starting surface] + 3 CF₃COOH → [the surface without its Ga atom and with 3 H in its place] + Ga(CF₃COO)₃", "eV": {"r²SCAN+rVV10": -3.33, "HSE06-D3(BJ)": -3.07, "rev-vdW-DF2": -2.98, "RPBE": -2.81, "ωB97M-V": -3.17}, "agreement": "The 4 methods with dispersion agree on the sign, and span 0.35 eV, or 11% of r²SCAN+rVV10's value. RPBE, without dispersion, has the same sign as r²SCAN+rVV10."}, {"quantity": "energy of the whole removal from the bulk crystal", "definition": "[one Ga atom's share of the bulk crystal] + 3 CF₃COOH → Ga(CF₃COO)₃ + 1.5 H₂O", "eV": {"r²SCAN+rVV10": 0.65, "HSE06-D3(BJ)": 0.81, "rev-vdW-DF2": 0.55, "RPBE": 0.11, "ωB97M-V": 0.77}, "agreement": "The 4 methods with dispersion agree on the sign, and span 0.26 eV, or 40% of r²SCAN+rVV10's value. RPBE, without dispersion, has the same sign as r²SCAN+rVV10."}], "notes": ["In the search for the surface with 2 CF₃COO on its Ga atom and 2 H on its O atoms, the learned potential met a form 0.50 eV below its own lowest, in which a ligand was no longer bonded to the reacting atom, and which DFT didn't calculate. That form was passed over, so the state may be metastable.", "With 2 CF₃COO, 1 of the surface's own O has changed site. That state's energy includes this, on which the methods can differ much.", "In the search for the surface with 3 CF₃COO on its Ga atom and 3 H on its O atoms, the learned potential met a form 0.62 eV below its own lowest, in which a ligand broke up or bonded to another atom than a metal's, and which DFT didn't calculate. That form was passed over, so the state may be metastable.", "With 3 CF₃COO, 1 of the surface's own O has changed site. That state's energy includes this, on which the methods can differ much.", "With 3 CF₃COO, the Ga atom has moved 3.7 Å from its site, and is already partly removed.", "Around the vacancy, 1 of the surface's own O has changed site. That state's energy includes this, on which the methods can differ much."], "states": {"about": "All of these are r²SCAN+rVV10's, unless a key names another method. An atom's number is its place in the cell, and a bonded neighbour is any atom within about 1.3 times the sum of the covalent radii. A slab's gap and edges are those of the whole thin slab at its k-points, surface states and underside included, so they aren't the material's own. Where a molecule has no bound empty level, its LUMO is a state of its box. The dipole is the whole cell's, and is positive where its positive end is on top. Numbers differ from state to state. Positions are those of the reacting atom, its ligands and their bonded neighbours, or of the atoms around a vacancy, with the vacuum along +z.", "each": [{"state": "the starting surface", "formula": "Ga₄₈O₇₂", "bonded_neighbours_Å": {"Ga104": "O111 1.73, O116 1.79, O98 1.83"}, "bonds_that_tie_it_to_the_surface_Å": {"Ga104": [1.73, 1.79, 1.83]}, "bader_charges_e": {"Ga104": 1.85}, "gap_eV": {"r²SCAN+rVV10": 1.92, "HSE06-D3(BJ)": 3.11}, "band_edges_from_the_vacuum_eV": {"r²SCAN+rVV10": {"highest_filled": -6.41, "lowest_empty": -4.48}, "HSE06-D3(BJ)": {"highest_filled": -7.19, "lowest_empty": -4.08}}, "dipole_e_Å": 0.0, "positions_Å": "O98 4.44 11.78 12.22; Ga104 4.29 10.41 13.43; O111 2.68 9.92 13.80; O116 5.84 9.57 13.76"}, {"state": "the surface with 2 CF₃COO on its Ga atom and 2 H on its O atoms", "formula": "Ga₄₈C₄H₂O₇₆F₆", "other_starts_relaxed_by_dft_lie_higher_by_eV": [0.14, 0.43, 0.7, 0.71, 0.76, 0.76], "bonded_neighbours_Å": {"Ga104": "O98 1.78, O116 1.80, O122 1.89, O130 1.93", "H121": "O111 0.97", "H129": "O118 1.03"}, "bonds_that_tie_it_to_the_surface_Å": {"Ga104": [1.78, 1.8]}, "ligands'_bonds_to_metal_atoms_Å": ["CF₃COO: O122–Ga104 1.89, O128–Ga102 1.97", "CF₃COO: O130–Ga104 1.93, O136–Ga108 2.06"], "rise_from_its_starting_place_Å": 0.28, "bader_charges_e": {"Ga104": 1.97, "O122": -1.23, "O128": -1.24, "O130": -1.26, "O136": -1.21, "sum over the ligands": -1.42}, "gap_eV": {"r²SCAN+rVV10": 2.02, "HSE06-D3(BJ)": 3.2}, "dipole_e_Å": 0.18}, {"state": "the surface with 3 CF₃COO on its Ga atom and 3 H on its O atoms", "formula": "Ga₄₈C₆H₃O₇₈F₉", "other_starts_relaxed_by_dft_lie_higher_by_eV": [0.34, 1.05, 1.05, 1.07, 1.08], "bonded_neighbours_Å": {"Ga104": "O116 1.87, O112 1.90, O130 1.92, O123 1.99, O138 2.01", "H121": "O98 0.98", "H122": "O111 0.97", "H137": "O118 1.01"}, "bonds_that_tie_it_to_the_surface_Å": {"Ga104": [1.87, 1.9]}, "ligands'_bonds_to_metal_atoms_Å": ["CF₃COO: O123–Ga104 1.99, O129–Ga108 1.97", "CF₃COO: O130–Ga104 1.92, O136–Ga107 2.05", "CF₃COO: O138–Ga104 2.01, O144–Ga102 1.97, O144–Ga104 2.42"], "rise_from_its_starting_place_Å": 1.76, "bader_charges_e": {"Ga104": 2.02, "O123": -1.23, "O129": -1.23, "O130": -1.26, "O136": -1.28, "O138": -1.2, "O144": -1.26, "sum over the ligands": -2.18}, "gap_eV": {"r²SCAN+rVV10": 2.06, "HSE06-D3(BJ)": 3.25}, "band_edges_from_the_vacuum_eV": {"r²SCAN+rVV10": {"highest_filled": -6.47, "lowest_empty": -4.42}, "HSE06-D3(BJ)": {"highest_filled": -7.31, "lowest_empty": -4.06}}, "dipole_e_Å": -0.04, "positions_Å": "O98 4.41 11.84 12.25; Ga102 7.16 13.15 13.67; Ga104 7.50 9.73 15.20; Ga107 11.46 7.75 13.50; Ga108 5.66 7.90 13.53; O111 11.51 11.95 14.88; O112 8.75 10.19 13.85; O116 6.27 9.65 13.79; O118 6.00 6.02 13.74; H121 5.36 11.74 12.50; H122 10.99 12.69 15.22; O123 5.99 9.50 16.47; C124 5.00 8.77 16.24; C125 3.92 8.80 17.36; F126 4.40 8.18 18.45; F127 3.63 10.07 17.68; F128 2.80 8.19 16.99; O129 4.75 8.01 15.28; O130 8.08 7.98 15.72; C131 9.24 7.48 15.66; C132 9.39 6.20 16.53; F133 9.66 6.61 17.78; F134 8.26 5.48 16.56; F135 10.38 5.41 16.12; O136 10.24 7.99 15.14; H137 6.99 5.92 13.96; O138 8.36 10.92 16.57; C139 7.86 12.02 16.23; C140 8.32 13.28 16.99; F141 7.69 14.36 16.54; F142 8.06 13.14 18.29; F143 9.64 13.44 16.84; O144 6.99 12.09 15.32"}, {"state": "CF₃COOH", "formula": "C₂HO₂F₃", "bonded_neighbours_Å": {"H1": "O2 0.97"}, "bader_charges_e": {"H1": 0.61, "O8": -1.18}}, {"state": "the surface without its Ga atom and with 3 H in its place", "formula": "Ga₄₇H₃O₇₂", "other_starts_relaxed_by_dft_lie_higher_by_eV": [0.09, 0.23], "bonded_neighbours_Å": {"H120": "O98 0.98", "H121": "O110 0.97", "H122": "O115 0.97", "O98": "H120 0.98, Ga64 1.88, Ga88 1.96", "O115": "H122 0.97, Ga107 1.87, Ga86 2.17", "Ga85": "O99 1.89, O71 1.91, O93 1.95, O75 1.95, O114 1.97", "Ga88": "O109 1.82, O70 1.94, O98 1.96, O96 1.98, O113 2.21", "Ga86": "O111 1.84, O72 1.92, O94 2.00, O100 2.02, O115 2.17", "Ga101": "O109 1.77, O112 1.84, O99 1.89, O110 1.98", "O110": "H121 0.97, Ga103 1.92, Ga101 1.98", "Ga103": "O111 1.78, O97 1.87, O114 1.88, O110 1.92"}, "gap_eV": {"r²SCAN+rVV10": 1.98, "HSE06-D3(BJ)": 3.16}, "dipole_e_Å": 0.21, "positions_Å": "Ga85 4.27 -1.89 12.07; Ga86 -1.05 -1.86 12.46; Ga88 6.83 1.89 12.49; O98 7.34 0.01 12.24; Ga101 4.10 1.10 13.76; Ga103 1.73 -1.05 13.75; O110 2.80 0.09 14.86; O115 -2.55 -2.35 13.94; H120 8.28 -0.10 12.50; H121 2.26 0.84 15.15; H122 -1.97 -2.25 14.71"}, {"state": "Ga(CF₃COO)₃", "formula": "GaC₆O₆F₉", "bonded_neighbours_Å": {"Ga1": "O15 2.01, O16 2.01, O8 2.01, O2 2.02, O22 2.02, O9 2.02, C17 2.32, C3 2.32, C10 2.32"}, "bader_charges_e": {"Ga1": 1.99, "O2": -1.2, "O8": -1.2, "O9": -1.2, "O15": -1.2, "O16": -1.2, "O22": -1.2}, "homo_lumo_gap_eV": {"r²SCAN+rVV10": 5.99, "HSE06-D3(BJ)": 7.41}, "positions_Å": "Ga1 8.67 10.11 8.92; O2 7.76 11.68 9.79; C3 7.58 10.94 10.79; C4 6.91 11.49 12.06; F5 7.86 11.85 12.93; F6 6.17 12.56 11.78; F7 6.14 10.57 12.62; O8 7.99 9.75 10.78; O9 7.10 9.38 7.87; C10 7.76 8.31 7.76; C11 7.18 7.10 7.01; F12 6.03 7.40 6.42; F13 6.99 6.10 7.88; F14 8.05 6.69 6.08; O15 8.91 8.22 8.28; O16 10.58 10.57 9.33; C17 10.63 11.09 8.18; C18 11.94 11.76 7.72; F19 12.10 12.90 8.41; F20 12.97 10.96 7.97; F21 11.90 12.05 6.43; O22 9.62 11.07 7.43"}, {"state": "H₂O", "formula": "H₂O", "bonded_neighbours_Å": {"H1": "O2 0.96"}, "bader_charges_e": {"H1": 0.57, "O2": -1.14}}]}, "notes_on_the_results": {"doubts": ["In the surface with 3 CF₃COO on its Ga atom and 3 H on its O atoms the ligands come within 2.9 Å of their periodic images, so its energy is that of a crowded layer."]}, "run_times": ["r²SCAN+rVV10 relaxation in our DFT code, with the learned potential PET-MAD choosing the steps, 20 runs (120 to 144 atoms): 47 to 144 s each on 16 vCPUs (AMD EPYC, Intel Xeon).", "r²SCAN+rVV10 single point in our DFT code, with a search for lower electronic states, 20 runs (120 to 144 atoms): 66 to 253 s each on 16 vCPUs (AMD EPYC, Intel Xeon).", "search for low forms with the learned potential PET-MAD and D3(BJ), 9 runs (122 to 144 atoms): 1,080 to 6,715 s each on 16 vCPUs (AMD EPYC, Intel Xeon).", "search for low forms with the learned potential PET-MAD and D3(BJ) (120 atoms): 2,287 s on 32 vCPUs (AMD EPYC).", "rev-vdW-DF2 single point in our DFT code, with a search for lower electronic states, 5 runs (120 to 144 atoms): 42 to 133 s each on 16 vCPUs (AMD EPYC, Intel Xeon).", "RPBE single point in our DFT code, with a search for lower electronic states, 5 runs (120 to 144 atoms): 30 to 80 s each on 16 vCPUs (AMD EPYC, Intel Xeon).", "HSE06-D3(BJ) single point in our DFT code, with a search for lower electronic states, 2 runs (120 to 122 atoms): 12 to 14 s each on one H200.", "ωB97M-V single point in our DFT code, with a search for lower electronic states, 2 runs (120 to 122 atoms): 27 to 41 s each on one H200.", "HSE06-D3(BJ) single point in our DFT code, with a search for lower electronic states, 2 runs (136 to 144 atoms): 415 to 971 s each on 16 vCPUs (Intel Xeon).", "ωB97M-V single point in our DFT code, with a search for lower electronic states, 2 runs (136 to 144 atoms): 1,364 to 3,470 s each on 16 vCPUs (Intel Xeon).", "search for a molecule's low forms with the learned potential OrbMol-v2, 3 runs (3 to 22 atoms): 8 to 64 s each on 8 vCPUs (AMD EPYC).", "r²SCAN+rVV10 relaxation of a molecule in our DFT code, with the learned potential OrbMol-v2 choosing the steps, 3 runs (3 to 22 atoms): 14 to 51 s each on 16 vCPUs (AMD EPYC, Intel Xeon).", "r²SCAN+rVV10 single point of a molecule in our DFT code, with a search for lower electronic states, 2 runs (3 to 8 atoms): 32 to 38 s each on 8 vCPUs (AMD EPYC).", "rev-vdW-DF2 single point of a molecule in our DFT code, with a search for lower electronic states, 2 runs (3 to 8 atoms): 18 to 27 s each on 8 vCPUs (AMD EPYC).", "RPBE single point of a molecule in our DFT code, with a search for lower electronic states, 2 runs (3 to 8 atoms): 11 to 14 s each on 8 vCPUs (AMD EPYC).", "HSE06-D3(BJ) single point of a molecule in our DFT code, with a search for lower electronic states (8 atoms): 15 s on one H200.", "ωB97M-V single point of a molecule in our DFT code, with a search for lower electronic states (8 atoms): 19 s on one H200.", "ωB97M-V single point in our DFT code, with a search for lower electronic states (122 atoms): 35 s on one H100.", "r²SCAN+rVV10 single point of a molecule in our DFT code, with a search for lower electronic states (22 atoms): 125 s on 16 vCPUs (Intel Xeon).", "rev-vdW-DF2 single point of a molecule in our DFT code, with a search for lower electronic states (22 atoms): 34 s on 16 vCPUs (AMD EPYC).", "RPBE single point of a molecule in our DFT code, with a search for lower electronic states (22 atoms): 31 s on 16 vCPUs (Intel Xeon).", "HSE06-D3(BJ) single point of a molecule in our DFT code, with a search for lower electronic states (22 atoms): 168 s on 16 vCPUs (AMD EPYC).", "ωB97M-V single point of a molecule in our DFT code, with a search for lower electronic states (22 atoms): 189 s on 16 vCPUs (AMD EPYC).", "HSE06-D3(BJ) single point in our DFT code, with a search for lower electronic states (122 atoms): 21 s on one H100.", "HSE06-D3(BJ) single point of a molecule in our DFT code, with a search for lower electronic states (3 atoms): 20 s on 8 vCPUs (AMD EPYC).", "ωB97M-V single point of a molecule in our DFT code, with a search for lower electronic states (3 atoms): 66 s on 8 vCPUs (AMD EPYC).", "r²SCAN+rVV10 single point of the bulk crystal in our DFT code, with a search for lower electronic states (10 atoms): 12 s on 16 vCPUs (AMD EPYC).", "rev-vdW-DF2 single point of the bulk crystal in our DFT code, with a search for lower electronic states (10 atoms): 10 s on 16 vCPUs (AMD EPYC).", "RPBE single point of the bulk crystal in our DFT code, with a search for lower electronic states (10 atoms): 10 s on 16 vCPUs (AMD EPYC).", "HSE06-D3(BJ) single point of the bulk crystal in our DFT code, with a search for lower electronic states (10 atoms): 19 s on one H100.", "ωB97M-V single point of the bulk crystal in our DFT code, with a search for lower electronic states (10 atoms): 25 s on one H100."]}